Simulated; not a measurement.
{"formula": "Ca3Si2P4", "space_group": "P2_1/c", "property": "Seebeck coefficient against doping and temperature", "of": {"carriers": "electrons"}, "method": {"name": "Boltzmann equation at a constant relaxation time, on HSE06's bands with spin–orbit coupling, as our own script fitted them to its levels and r²SCAN's", "program": "The DFT code and BoltzTraP2 26.3.1", "known_error": "In our only tests with gaps over 1 eV in r²SCAN, on three oxides and TiCoSb, whose gaps reach 2.2 eV, it fell short of all 14 measured coefficients, typically by a third. Our checks add no k-points between the lines that a note describes, so a value can occasionally be off by several times what they show, above all where many bands cross near an edge, as in a supercell."}, "notes": ["Each mass is that of one parabolic band with as many electrons and the same conductivity or Seebeck coefficient.", "The values without an axis are for grains of all orientations side by side. In so low a symmetry the axes are the conductivity's principal ones, which are found anew at each doping and temperature.", "While one sign of carrier conducts, the coefficient depends on how the relaxation time changes with energy, and not on its length. The second set of values has scattering in proportion to the density of states, which in doped crystals missed measurements by more, nearly always falling short, and sometimes had the wrong sign.", "The highest power factor is sought among the dopings of 10¹⁷ to 10²¹ per cm³ that give the coefficient the carriers' own sign, and leave the Fermi level within 0.5 eV of the gap.", "Doping only moves the Fermi level in the static crystal's bands, which is crude at 10²¹ per cm³. Phonon drag and polarons are left out, and whether the crystal can be so doped or so heated isn't calculated.", "The remaining notes are on the crystal's structure and ground state.", "The gap in r²SCAN is typically 20 to 30% too narrow, by our tests."], "values": {"net_doping_per_cm3": [1e+18, 1e+19, 1e+20, 1e+21], "seebeck_coefficient_microvolt_per_K": {"300 K": [-535, -338, -150, -38], "600 K": [-615, -417, -223, -69], "900 K": [-662, -464, -268, -94]}, "seebeck_coefficient_with_scattering_by_density_of_states_microvolt_per_K": {"300 K": [-499, -302, -122, -28], "600 K": [-578, -381, -189, -48], "900 K": [-624, -426, -232, -67]}, "seebeck_coefficient_by_axis_microvolt_per_K": {"best conducting": {"300 K": [-534, -336, -150, -39], "600 K": [-616, -418, -225, -70], "900 K": [-665, -467, -271, -96]}, "second": {"300 K": [-540, -343, -155, -28], "600 K": [-614, -416, -220, -57], "900 K": [-654, -456, -259, -83]}, "third": {"300 K": [-530, -332, -142, null], "600 K": [-614, -416, -224, null], "900 K": [-669, -471, -277, null]}}, "conductivity_over_relaxation_time_1e18_per_ohm_m_s": {"300 K": [0.053, 0.53, 5.3, 46], "600 K": [0.051, 0.51, 5.0, 45], "900 K": [0.049, 0.49, 4.8, 43]}, "conductivity_over_relaxation_time_by_axis_1e18_per_ohm_m_s": {"best conducting": {"300 K": [0.082, 0.82, 8.2, 75], "600 K": [0.079, 0.79, 7.8, 73], "900 K": [0.076, 0.76, 7.6, 70]}, "second": {"300 K": [0.05, 0.5, 5.1, 39], "600 K": [0.049, 0.49, 4.9, 38], "900 K": [0.046, 0.46, 4.5, 36]}, "third": {"300 K": [0.027, 0.27, 2.6, null], "600 K": [0.025, 0.25, 2.4, null], "900 K": [0.024, 0.24, 2.4, null]}}, "undoped_seebeck_coefficient_microvolt_per_K": {"900 K": -273}, "undoped_seebeck_coefficient_with_scattering_by_density_of_states_microvolt_per_K": {"900 K": 106}, "undoped_seebeck_coefficient_by_axis_microvolt_per_K": {"best conducting": {"900 K": -510}, "second": {"900 K": -296}, "third": {"900 K": null}}, "undoped_conductivity_over_relaxation_time_1e18_per_ohm_m_s": {"900 K": 0.00063}, "undoped_conductivity_over_relaxation_time_by_axis_1e18_per_ohm_m_s": {"best conducting": {"900 K": 0.00083}, "second": {"900 K": 0.00057}, "third": {"900 K": 0.00048}}, "undoped_carriers_of_each_sign_per_cm3": {"900 K": 7900000000000000.0}, "fermi_level_above_the_conduction_band_bottom_eV": {"300 K": [-0.1, -0.04, 0.04, 0.26], "600 K": [-0.25, -0.13, 0.01, 0.26], "900 K": [-0.42, -0.24, -0.05, 0.25]}, "conductivity_mass_in_electron_masses": {"300 K": [0.53, 0.53, 0.53, 0.61], "600 K": [0.55, 0.55, 0.56, 0.63], "900 K": [0.58, 0.58, 0.59, 0.65]}, "seebeck_mass_in_electron_masses": {"300 K": [1.4, 1.4, 1.3, 1.3], "600 K": [1.3, 1.3, 1.3, 1.2], "900 K": [1.2, 1.2, 1.2, 1.1]}, "highest_power_factor_over_relaxation_time_1e10_W_per_m_K2_s": {"300 K": 12, "600 K": 29, "900 K": 46}, "doping_at_that_power_factor_per_cm3": {"300 K": 1e+20, "600 K": 3e+20, "900 K": 4e+20}, "seebeck_coefficient_at_that_power_factor_microvolt_per_K": {"300 K": -153, "600 K": -149, "900 K": -156}, "gap_of_these_bands_eV": 1.52}, "structure": {"cell": {"a": 7.092, "b": 17.241, "c": 6.931, "beta": 111.77}, "sites": [["Ca", "4e", 0.2168, 0.1837, 0.012], ["Ca", "4e", 0.256, 0.0623, 0.5117], ["Ca", "4e", 0.2613, 0.5581, 0.5046], ["Si", "4e", 0.212, 0.6282, 0.0287], ["Si", "4e", 0.316, 0.7416, 0.9145], ["P", "4e", 0.0102, 0.5615, 0.7563], ["P", "4e", 0.0453, 0.686, 0.2216], ["P", "4e", 0.4927, 0.5681, 0.2389], ["P", "4e", 0.4992, 0.6994, 0.7234]], "relaxed_in": "r²SCAN", "starting_structure": "a calculated one from the Materials Project"}, "ground_state": {"method": "r²SCAN", "program": "dft", "energy_above_hull_meV_per_atom": 0, "magnetic_order": "none"}, "notes_on_the_results": {"notes": ["The bands are r²SCAN's, corrected by a fit to HSE06's own levels at 35 k-points. Near the edges the fit misses a point that is left out of it by about 2 meV, on average.", "The bands have a gap of 1.52 eV, against a gap of 1.14 eV in r²SCAN with spin–orbit coupling.", "The sums count the calculated bands' states within 1.2 eV of the band edges, with BoltzTraP2's limit on the Fermi function's argument (fd._FD_XMAX) set to 60. For the second set, our script finds the mean squared velocity at each energy in bins of 0.005 meV, on up to eight randomly shifted k-meshes.", "BoltzTraP2 interpolated the bands from 970 k-points that symmetry leaves distinct, and misses further points near the edges by about 2 meV. The crystal's lattice planes lie up to 17.2 Å apart, so each k-point near a band edge was put on a line of 16 across the zone, at right angles to those planes. As a check, the sums were repeated with lines of half as many, and with a Fourier series that is smoother from one line to the next, each time with other random shifts. That changes the given tables of Seebeck coefficients and conductivities by 5% or less, with a coefficient's size taken as at least 86 μV/K and at most 500. Any that it changes by over 5%, or doesn't give, is null, as is an axis's coefficient wherever its conductivity is. So is any mass or power factor that rests on one, or itself changes by over 10%, or whose best doping isn't settled.", "The undoped values hang on the gap, and the coefficient above all on the assumption that electrons and holes have the same relaxation time. At 900 K the two sets disagree even in its sign, so the bands alone don't settle it. At 900 K they hold only for a perfect crystal, since a real one's defects can outnumber so few carriers. At 300 and 600 K so few carriers cross the gap that they aren't given."]}, "run_times": {"this_property": ["r²SCAN+SOC single point with band energies, 10 runs (36 atoms, 12 k-points): from 17 s (bands at 5 k-points) to 6.2 min (bands at 56 k-points) on 16 vCPUs, summing to 23 min.", "Gaussian-process model of a hybrid's correction to the bands, 3 runs: 3 to 4 s each on 4 vCPUs (AMD EPYC), summing to 11 s.", "HSE06+SOC single point with band energies, 5 runs (36 atoms, 9 k-points, bands at 6 k-points, light settings): 3.7 to 5.8 min each on 32 vCPUs (Intel Xeon), summing to 24 min.", "r²SCAN+SOC single point with band energies, 10 runs (36 atoms, 12 k-points, bands at 64 k-points): 2.0 to 15 min each on 16 vCPUs (Intel Xeon), summing to 63 min.", "BoltzTraP2, band interpolation and Boltzmann transport, 3 runs (36 atoms, 20 bands): from 23 s (515 irreducible k-points) to 35 s (970 irreducible k-points) on 4 vCPUs (AMD EPYC), summing to 92 s.", "Together these used 36 vCPU-hours."]}}